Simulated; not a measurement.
{"material": "amorphous Zn₈₀Sn₂₀ oxide", "nominal_atomic_percent": {"O": 54.55, "Sn": 9.09, "Zn": 36.36}, "how_its_cells_were_made": "The learned potential PET-MAD-S 1.6 cooled 6 melts of about 99 atoms (starting temperature 3000 to 3600 K) at 70 to 220 K/ps, with its pressure corrected to DFT's, to 45% of their starting temperature, and then to 300 K in a few ps. VASP, in r²SCAN+rVV10 without spin, then relaxed each glass's atoms and volume at 0 K. Springs kept the hot anions from pairing. So fast a quench leaves more disorder than a real glass has, and the composition may really crystallise or unmix.", "cells": 6, "density": {"method": "The volume that VASP's r²SCAN+rVV10 gave after the learned potential's quench.", "known_error": "It was 4% from the measured density (root mean square) in 45 oxide glasses and dense films.", "g_per_cm3": 5.87}, "thermal_conductivity": {"method": "Calculated by the harmonic theory of Allen and Feldman, in r²SCAN+rVV10 without spin, by our plane-wave PAW DFT code. That relaxed each cell's atoms again at its volume, to 0.003 eV/Å, and found its force constants by perturbation theory, at 500 eV and Γ. They were interpolated to 4×4×4 wavevectors, with the long-ranged forces of the Born charges. A mode's diffusivity sums its couplings to the others by the heat flux, and we gave that sum's delta function a Gaussian's standard deviation of 0.94 to 0.97 meV, which is four spacings of the lower half of the modes. The modes have Bose–Einstein statistics, and the structure is frozen at every temperature. Anharmonicity, the long free paths of sound waves, any electrons' heat and a film's interfaces are left out.", "known_error": "It usually reads low, and it failed its check on films. For about 55 bulk oxide glasses at room temperature, it gave a median 0.8 of the measured value, and 0.65 to 1.1 for eight in ten. About a quarter of those were measured as diffusivities, which we multiplied by our own heat capacities. For 19 oxide and nitride films the median was 0.8 too, but that range was 0.5 to 1.6, and it predicted the changes between one laboratory's films no better than assuming none. In–Zn and In–Ga–Zn oxides read 0.45 to 0.75, and no oxide of Hf or Zr could be checked. Other temperatures are nearly unchecked, and the cold values can be much lower still, as Si₃N₄'s was at 100 K.", "numerical_tests": "In tests on three to fourteen oxide cells each, other k-points, a higher cutoff or HSE06 moved the value at 300 K by under 2%. Twice the atoms moved Al₂O₃'s by 2%, and SiO₂'s by −1 ± 8%. VASP's force constants, with our own sum, agreed within 3% in two cells.", "at_300_k_w_per_m_k": 0.782, "its_standard_error_over_the_cells": 0.006, "by_cell_at_300_k_w_per_m_k": {"1": 0.792, "2": 0.78, "3": 0.753, "4": 0.791, "5": 0.781, "6": 0.793}, "thermal_diffusivity_at_300_k_mm2_per_s": 0.291, "by_temperature_w_per_m_k": {"100 K": 0.464, "150 K": 0.595, "200 K": 0.682, "250 K": 0.741, "300 K": 0.782, "400 K": 0.83, "500 K": 0.856, "600 K": 0.871}}, "minimum_thermal_conductivity": {"method": "Cahill and Pohl's formula, for comparison, with the speeds of sound from Voigt's averages of VASP's r²SCAN+rVV10 elastic constants. For those a learned potential proposed how the ions follow a strain.", "known_error": "For about 75 oxides and nitrides, the value at 300 K was a median 1.0 times the measured one, and 0.7 to 1.6 for eight in ten. Such cells' Young's moduli average about a fifth under the measured ones, so the speeds are probably a tenth low.", "longitudinal_and_transverse_speeds_km_per_s": [5.04, 2.51], "at_300_k_w_per_m_k": 0.94, "at_high_temperature_w_per_m_k": 1.1}, "thermodynamics": {"method": "Our harmonic sums over the same r²SCAN+rVV10 modes of our DFT code, at constant volume.", "known_error": "They weren't checked against measurements. They leave out anharmonicity, expansion, the glass transition and the configurational entropy.", "heat_capacity_j_per_g_k": {"100 K": 0.215, "150 K": 0.305, "200 K": 0.373, "250 K": 0.423, "300 K": 0.458, "400 K": 0.501, "500 K": 0.525, "600 K": 0.54}, "vibrational_entropy_at_300_k_j_per_k_and_mole_of_atoms": 22.8, "zero_point_energy_mev_per_atom": 60.1}, "vibrations": {"method": "Our sums over the same harmonic r²SCAN+rVV10 modes and Allen–Feldman diffusivities of our DFT code, with the cells pooled. A participation ratio is 1 where all atoms share a mode's energy equally.", "known_error": "They weren't checked against measurements. In four cells of various glasses, VASP's wavenumbers agreed within about 5 cm⁻¹ (root mean square). So small a cell describes the lowest band poorly, and overstates a localised mode's participation ratio.", "columns": ["per cent of the modes", "their mean diffusivity in mm²/s", "per cent of the conductivity at 300 K", "their mean participation ratio at Γ", "per cent of the infrared intensity at Γ, by the Born charges of every cell"], "by_wavenumber_per_cm": {"0 to 50": [1.9, 0.788, 6.4, 0.2, 0.3], "50 to 100": [10.8, 0.422, 19.5, 0.31, 1.3], "100 to 150": [13.8, 0.373, 21.7, 0.34, 2.0], "150 to 200": [9.8, 0.354, 14.1, 0.38, 3.4], "200 to 250": [8.4, 0.288, 9.5, 0.38, 4.7], "250 to 300": [6.8, 0.185, 4.8, 0.33, 5.9], "300 to 350": [5.8, 0.161, 3.3, 0.24, 11.7], "350 to 400": [5.6, 0.175, 3.2, 0.22, 17.4], "400 to 450": [6.6, 0.207, 4.2, 0.24, 17.6], "450 to 500": [6.7, 0.225, 4.3, 0.25, 13.8], "500 to 550": [6.9, 0.22, 4.0, 0.25, 7.8], "550 to 600": [6.1, 0.188, 2.8, 0.21, 5.7], "600 to 650": [5.2, 0.146, 1.6, 0.15, 4.0], "650 to 700": [3.5, 0.084, 0.6, 0.09, 2.7], "700 to 750": [1.6, 0.044, 0.1, 0.05, 1.3], "750 to 800": [0.4, 0.014, 0.0, 0.02, 0.6]}}, "dielectric_response": {"method": "Perturbation theory in r²SCAN+rVV10 by our DFT code, on a shifted 2×2×2 mesh, with the ions' part from the harmonic modes at Γ. One soft mode can dominate that part in a cell, so these are medians over every cell.", "known_error": "These weren't themselves checked against measurements. In 356 oxide cells both constants were a median 2% above those of a method in VASP, whose static constant erred by about 25% against measured oxides. That one was 1.6 to 1.8 times too high for five of nine films with much La or Zr, and only 0.4 to 0.6 of the four highest measured constants, those of Nb₂O₅, SrTa₂O₆, LaLuO₃ and a bismuth borate.", "electronic_dielectric_constant": 4.31, "static_dielectric_constant": 14.0, "mean_born_charges_e": {"O": -2.06, "Sn": 3.91, "Zn": 2.12}}, "notes_on_the_results": {"remarks": ["2 of the 6 melts showed Bragg peaks at first, and ended amorphous only when cooled again, faster."]}, "run_times": ["r²SCAN+rVV10 relaxation, perturbation theory with a field and Allen–Feldman sums in our DFT code, 6 runs (99 atoms): 581 to 752 s each on 16 vCPUs (AMD EPYC)."]}